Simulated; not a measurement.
{"formula": "Sr3(PO4)2", "space_group": "R-3m", "property": "relaxed structure and ground state", "method": {"name": "vdW-DF3-opt2", "program": "VASP 6.6.1", "in_general": "The crystal is relaxed with density functional theory in VASP, a plane-wave PAW code, using vdW-DF3-opt2, a nonlocal van der Waals functional, with spin. DFT starts from a learned potential's guess (PET-MAD or PET-OMat) where that lies near the starting structure, and from the starting structure too where the guess goes far. A few collinear magnetic orders are tried wherever a moment survives, and the relaxation keeps the starting symmetry unless such an order lowers it. All this is at 0 K, for perfectly ordered crystals, without zero-point energy, spin–orbit coupling or a Hubbard U. VASP gives the energies, forces and stresses, and our own optimiser moves the atoms and the cell, with the stress corrected for the finite cutoff."}, "structure": {"cell": {"a": 5.381, "c": 19.792}, "sites": [["Sr", "3a", 0, 0, 0], ["Sr", "6c", 0, 0, 0.2064], ["P", "6c", 0, 0, 0.4068], ["O", "6c", 0, 0, 0.3289], ["O", "18h", 0.1573, 0.8427, 0.5665]], "relaxed_in": "vdW-DF3-opt2", "starting_structure": "a measured one from the Crystallography Open Database", "before_relaxation": {"space_group": "R-3m", "cell": {"a": 5.388, "c": 19.786}, "sites": [["Sr", "3a", 0, 0, 0], ["Sr", "6c", 0, 0, 0.2067], ["P", "6c", 0, 0, 0.4065], ["O", "6c", 0, 0, 0.3284], ["O", "18h", 0.1562, 0.8438, 0.5669]]}}, "values": {"volume_Å3_per_atom": 12.73, "density_g_per_cm3": 4.54, "formation_energy_eV_per_atom": -3.098, "band_gap_eV": 5.62, "least_direct_gap_eV": 5.79, "magnetic_order": "none"}, "measured": ["Measured at 300 K: a = 5.388 Å and c = 19.786 Å (Ji et al., The Journal of Physical Chemistry C, 2015; COD 1529463). The relaxed volume is 0.2% smaller. In the measured cell, the relaxed fractional coordinates put every atom within 0.02 Å of its measured place."], "notes_on_the_results": {"notes": ["Relaxed Sr₃(PO₄)₂: space group R-3m, 13 atoms in the primitive cell, 12.73 Å³ per atom, 4.54 g/cm³", "Neighbours: Sr1 has 12 O (6 at 2.57 and 6 at 3.11 Å). Sr2 has 10 O (1 at 2.43, 3 at 2.67 and 6 at 2.74 Å). P has 4 O (1 at 1.54 and 3 at 1.56 Å). O1 has 1 P at 1.54 Å and 4 Sr (1 at 2.43 and 3 at 3.11 Å). O2 has 1 P at 1.56 Å and 4 Sr (1 at 2.57, 1 at 2.67 and 2 at 2.74 Å). The shortest Sr–P distance is 3.28 Å and Sr–Sr 3.48 Å.", "Formation energy: −3.098 eV per atom, from fcc Sr (space group Fm-3m), black P (space group Cmce; measured enthalpies usually start from red P or else from white P, which lies higher) and O₂ molecules.", "Magnetism: no moments survive from a start with parallel spins.", "Band gap (vdW-DF3-opt2): 5.62 eV, indirect, from the zone-boundary point k = (0, 0, 1.5) to Γ. The least direct gap is 5.79 eV, at Γ. Here k is in the reciprocal axes of the conventional cell."]}, "run_times": {"this_calculation": ["VASP, vdW-DF3-opt2 single point, 2 runs (13 atoms): 39 s (36 k-points, spin-polarised, light settings) and 66 s (196 k-points) on 16 vCPUs.", "The learned potential PET-OMat, finite-difference Hessian to precondition DFT's relaxation (13 atoms): 15 s on 4 vCPUs (AMD EPYC).", "VASP, vdW-DF3-opt2 relaxation (13 atoms, 36 k-points, 3 steps): 2.8 min on 16 vCPUs (Intel Xeon).", "VASP, vdW-DF3-opt2 single point with band energies (13 atoms, 108 k-points, bands at 67 k-points): 75 s on 16 vCPUs (AMD EPYC).", "Together these used 94 vCPU-minutes."]}}